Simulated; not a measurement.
{"formula": "ScCuAl5", "space_group": "P4/mmm", "property": "orbital make-up of the electronic states", "method": {"name": "r²SCAN, with Löwdin's projections of the states", "program": "our DFT code", "known_error": "In our tests on 61 crystals, our DFT code and VASP agreed within 0.05 eV on a centre and 1 point on a share nine times in ten, but another choice of orbitals often changes a share by 10 to 60% of itself, and typically moves a centre by 0.1 eV, or by 0.3 for an early metal's d and 0.7 for a metal's p."}, "notes": ["Our DFT code projects the states on free atoms' orbitals, made orthogonal by Löwdin's method, and our own script averages over energy, so counts and shares are approximate.", "A shell's centre is the mean energy of the middle 80% of its filled states, over all its element's atoms, and its marks are the means around their 10% and 90% points. Its count includes its share of the bonds, so a formally empty shell has one too.", "Energies are from the Fermi level, and states are counted down to −12 eV, or −17 for Sc 3d and Al 3p. A shell may have gaps between its marks, so its centre is a mean and needn't be a level. Weight in a distant band can pull a mark far out, and the centre too.", "Densities of states are of both spins, and are converged to about 5%, except beside narrow peaks and in dips. Those at the Fermi level are averaged over about 0.1 eV, so beside a steep edge they take in its tail.", "The rest of the states lies in shells that aren't named, such as most elements' outer s, or in no orbital, as between the atoms. Most metals' empty p shells aren't projected on, so their neighbours' counts and shares take in part of that weight.", "The d shell of Sc is wide enough to take in part of the neighbours' states, so its weight in the filled states and at the Fermi level can be too high."], "structure": {"cell": {"a": 4.159, "c": 6.697}, "sites": [["Sc", "1a", 0, 0, 0], ["Cu", "1b", 0, 0, 0.5], ["Al", "1c", 0.5, 0.5, 0], ["Al", "4i", 0, 0.5, 0.2953]], "relaxed_in": "r²SCAN", "starting_structure": "a calculated one from the Alexandria database"}, "values": {"filled_shells": {"Sc 3d": {"electrons_per_atom": 2.2, "centre_eV": -2.36, "lower_mark_eV": -5.7, "upper_mark_eV": -0.4}, "Cu 3d": {"electrons_per_atom": 9.7, "centre_eV": -4.84, "lower_mark_eV": -5.6, "upper_mark_eV": -3.8}, "Al 3p": {"electrons_per_atom": 2.2, "centre_eV": -3.97, "lower_mark_eV": -8.0, "upper_mark_eV": -1.0}}, "states_at_the_fermi_level_per_eV_per_atom": 0.28, "mean_states_per_eV_per_atom_in_ranges_from_the_fermi_level": {"−1.5 to 0 eV": 0.29, "−0.3 to 0 eV": 0.26, "0 to 0.3 eV": 0.39, "0 to 1.5 eV": 0.46}, "shares_at_the_fermi_level_percent": {"Al 3p": 45, "Sc 3d": 26, "Cu 3d": 4, "the rest": 25}, "states_at_the_fermi_level_per_eV_per_atom_of_its_element": {"Sc 3d": 0.51, "Cu 3d": 0.084, "Al 3p": 0.17}}, "ground_state": {"method": "r²SCAN", "program": "our DFT code", "energy_above_hull_meV_per_atom": 54, "magnetic_order": "none"}, "notes_on_the_results": {"notes": ["Within 1.5 eV of the Fermi level the density of states, per eV and atom and averaged over about 0.1 eV, is highest (0.58) at +1.25 eV. Within 1.5 eV of the Fermi level it is lowest (0.24) at −0.75 eV."]}, "run_times": {"this_property": ["Our DFT code, r²SCAN single point with density of states (7 atoms, 486 k-points, 2,560-point k-mesh for the density of states): 25 s on 4 vCPUs (AMD EPYC)."]}}